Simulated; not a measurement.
{"formula": "ZnTe", "space_group": "P6_422", "property": "relaxed structure and formation energy", "method": {"name": "r²SCAN+rVV10", "program": "dft", "known_error": "On compounds with a large volume per atom in our tests, it missed measured formation enthalpies by 0.06 eV per atom and volumes by 1.7% on average. Its competing phases and elements may have used one too. Put on one zero, their energies agreed within 0.13 meV per atom in nine of ten, but about one magnetic run in fifty ended in another state."}, "notes": ["A learned potential took the relaxation's first steps, and DFT finished it. No distortion of lower symmetry was looked for, except any that an order of spins or orbitals brings, so the crystal may be unstable against one.", "The values with spin–orbit coupling rest on a further run, with no atom moved. All the others leave it out.", "The hull is built from a list of measured and predicted phases of these elements, in the same method. Most of those were relaxed by a learned potential and then loosely by DFT, which in a few left the potential's cell as it was.", "The formation energy is relative to hcp Zn and trigonal Te.", "Without spin–orbit coupling, a narrow gap in r²SCAN+rVV10 of a compound of Sb, Te, Hg or Tl can be too wide as well as too narrow.", "With spin–orbit coupling a gap in r²SCAN+rVV10 is usually too narrow, so it needn't be nearer the real one than the gap without."], "structure": {"cell": {"a": 4.272, "c": 9.674}, "sites": [["Zn", "3c", 0.5, 0, 0], ["Te", "3d", 0.5, 0, 0.5]], "relaxed_in": "r²SCAN+rVV10", "before_relaxation": {"source": "a calculated one from the Materials Project", "space_group": "P3_121", "cell": {"a": 4.352, "c": 9.78}, "sites": [["Zn", "3a", 0.4769, 0, "1/3"], ["Te", "3b", 0.4916, 0, "5/6"]]}}, "values": {"formation_energy_eV_per_atom": -0.393, "energy_above_hull_meV_per_atom": 141, "cohesive_energy_eV_per_atom": 2.49, "band_gap_eV": 1.06, "gap_is_direct": true, "least_direct_gap_eV": 1.06, "density_g_per_cm3": 6.29, "volume_Å3_per_atom": 25.48, "magnetic_order": "none", "formation_energy_with_spin_orbit_eV_per_atom": -0.385, "band_gap_with_spin_orbit_eV": 0.92, "least_direct_gap_with_spin_orbit_eV": 0.95, "dimensions_of_bonding": 3, "is_polar": false, "nearest_neighbours_Å": {"Zn–Te": 2.68}, "neighbours": {"Zn": "4 Te at 2.68 Å [ZnTe₄, with angles of 93, 106 and 133°]", "Te": "4 Zn at 2.68 Å"}, "shortest_distances_of_other_pairs_Å": {"Zn–Zn": 3.87}, "lowest_mixture_of_other_formulas": [{"formula": "ZnTe2", "space_group": "Pa-3", "share_of_atoms": 0.75, "formation_energy_eV_per_atom": -0.228, "structure_is_by_analogy": true}, {"formula": "Zn", "share_of_atoms": 0.25}], "energy_above_that_mixture_meV_per_atom": -223}, "measured": ["Measured on ZnTe (zincblende, F-43m): band gap 2.3 eV.", "Measured on ZnTe (cubic, F-43m): band gap 2.26 eV (300 K).", "Measured on ZnTe (cubic, F-43m): band gap 2.2 eV (298 K).", "Measured on ZnTe (F-43m): band gap 2.3 eV (bulk).", "Measured on ZnTe (F-43m): cohesive energy 2.28 eV per atom (printed per chemical bond, four bonds per atom pair).", "Measured on ZnTe (F-43m): cohesive energy 109 kcal/mol.", "Measured on ZnTe (zincblende, F-43m): density 5.64 g/cm³.", "Measured on ZnTe (F-43m): density 5.72 g/cm³.", "Measured on ZnTe (cubic, F-43m): density 5.636 g/cm³ (single crystal, 298 K).", "Measured on ZnTe (F-43m): formation enthalpy -30 kcal/mol, or -0.65 eV/atom (298 K).", "Measured on ZnTe (zincblende (B3), F-43m): formation enthalpy -120 kJ/mol (298 K).", "Measured on ZnTe (zincblende (B3), F-43m): formation enthalpy -120 kJ/mol, or -0.624 eV/atom (298 K).", "Measured on ZnTe (F-43m): volume 28.22 Å³/atom (diffraction)."], "notes_on_the_results": {"notes": ["The crystal's relaxation began in space group P3_121 with 6 atoms in the primitive cell, and ended within 0.03 Å of the higher symmetry of space group P6_422.", "Through its 4 Te, Zn shares corners with 12 Zn (Zn–Te–Zn 93 to 133°).", "The crystal lies 141 meV per atom above another structure of this formula, a measured one (COD 1540181) in space group F-43m. That structure has a formation energy of −0.534 eV per atom and 28.1 Å³ per atom, and is listed with 2 atoms in its primitive cell. On its own mesh of k-points, that structure's gap is 1.9 eV in r²SCAN+rVV10.", "No moments survive from a start with parallel spins.", "The band gap is direct, at Γ."]}, "run_times": {"relaxation_and_ground_state": ["r²SCAN+rVV10 single point, 2 runs (6 atoms): 6 s (50 k-points) and 9 s (81 k-points, spin-polarised) on 4 vCPUs (AMD EPYC).", "r²SCAN+rVV10 relaxation, 3 runs (6 atoms): from 7 s (81 k-points, 3 steps) to 12 s (243 k-points, 2 steps) on 4 vCPUs (AMD EPYC), summing to 31 s.", "r²SCAN+rVV10 single point with band energies, 4 runs (6 atoms, 81 k-points): from 5 s (bands at 7 k-points) to 12 s (bands at 68 k-points) on 4 vCPUs (AMD EPYC), summing to 32 s.", "r²SCAN+rVV10+SOC single point with band energies (6 atoms, 50 k-points, bands at 10 k-points): 15 s on 4 vCPUs (AMD EPYC).", "r²SCAN+rVV10+SOC single point with band energies (6 atoms, 50 k-points, with a search for the band edges over many further k-points): 6 s on 16 vCPUs (AMD EPYC).", "Together these used 7.8 vCPU-minutes."]}}